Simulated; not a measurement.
{"formula": "La6Mg2FeCo", "space_group": "R3m", "property": "electric field gradients and quadrupole couplings", "method": {"name": "r²SCAN", "program": "dft", "known_error": "In our tests on 74 crystals, 83 quadrupole couplings of various elements lay typically 10% from the measured ones, and within 25% four times in five, though small ones can be far off."}, "notes": ["The gradients are for atoms at rest. Vzz is the tensor's principal value of largest size. A coupling is the size of eQVzz/h, for the isotope's tabulated quadrupole moment Q (Stone, IAEA, INDC(NDS)-0833, 2021). A site's number counts its element's sites in the structure's order.", "The remaining notes are on the crystal's structure and ground state.", "r²SCAN puts the magnetic metals Cr, Fe and Co too low in energy beside many of their compounds, so one that has been made can seem unstable, most of all where that element is among its competing phases."], "caution": "Some of these results are doubtful; see the notes after them.", "structure": {"cell": {"a": 7.586, "c": 18.609}, "sites": [["La", "9b", 0.1633, 0.8367, 0], ["La", "9b", 0.1675, 0.8325, 0.499], ["Mg", "3a", 0, 0, 0.1669], ["Mg", "3a", 0, 0, 0.6672], ["Fe", "3a", 0, 0, 0.9349], ["Co", "3a", 0, 0, 0.4133]], "relaxed_in": "r²SCAN", "starting_structure": "a calculated one from the Alexandria database"}, "values": {"sites": {"La1": {"Vzz_1e21_V_per_m2": 25.7, "asymmetry": 0.0, "isotope": "139La", "quadrupole_coupling_size_MHz": 128, "highest_NQR_line_MHz": 27.4}, "La2": {"Vzz_1e21_V_per_m2": 5.23, "asymmetry": 0.07, "isotope": "139La", "quadrupole_coupling_size_MHz": 26.0, "highest_NQR_line_MHz": 5.58}, "Mg1": {"Vzz_1e21_V_per_m2": 0.59, "asymmetry": 0.01, "isotope": "25Mg", "quadrupole_coupling_size_MHz": 2.84, "highest_NQR_line_MHz": 0.852}, "Mg2": {"Vzz_1e21_V_per_m2": -0.46, "asymmetry": 0.0, "isotope": "25Mg", "quadrupole_coupling_size_MHz": 2.23, "highest_NQR_line_MHz": 0.668}, "Fe": {"Vzz_1e21_V_per_m2": -1.53, "asymmetry": 0.01}, "Co": {"Vzz_1e21_V_per_m2": 0.27, "asymmetry": 0.06, "Vzz_axis": "along c", "isotope": "59Co", "quadrupole_coupling_size_MHz": 2.7, "highest_NQR_line_MHz": 0.577}}}, "ground_state": {"method": "r²SCAN", "program": "dft", "energy_above_hull_meV_per_atom": 132, "magnetic_order": "none"}, "notes_on_the_results": {"notes": ["At Co, a coarser mesh of k-points changes the gradient by 19%.", "By Löwdin's projections, Co's d orbitals hold 8.00 electrons, and dxy + dx²−y² − (dxz + dyz)/2 − dz² is −0.01, with z along the axis of Vzz. These counts move charge from anions to cations, so they compare only between sites with like neighbours, and to about 0.03 electron. A positive imbalance makes Vzz more positive, but uneven p orbitals, which aren't counted, often outweigh it.", "At La1, La2, Mg1, Mg2 and Fe, a coarser mesh of k-points may change the gradient by up to a quarter, or by 0.04 × 10²¹ V/m² where it is small.", "The remaining notes are on the crystal's structure and ground state.", "The crystal's relaxation began in space group Cm with 10 atoms in the primitive cell, and ended within 0.03 Å of the higher symmetry of space group R3m."]}, "run_times": {"this_property": ["r²SCAN single point with electric field gradients, 2 runs (10 atoms): 48 s (576 k-points) and 82 s (11×11×11 k-mesh) on 16 vCPUs (AMD EPYC).", "r²SCAN single point (10 atoms, 300 k-points): 28 s on 16 vCPUs (AMD EPYC).", "Together these used 42 vCPU-minutes."]}}